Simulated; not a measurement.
{"formula": "Ca2Pd3As5", "space_group": "Ibam", "property": "relaxed structure and formation energy", "method": {"name": "r²SCAN", "program": "dft", "known_error": "On compounds other than oxides and halides in our tests, it missed measured formation enthalpies by 0.06 eV per atom and volumes by 1.6% on average. Its competing phases and elements may have used any of our builds. Put on one zero, their energies agreed within 0.13 meV per atom in nine of ten, but about one magnetic run in fifty ended in another state."}, "notes": ["A learned potential took the relaxation's first steps, and DFT finished it. No distortion of lower symmetry was looked for, except any that an order of spins or orbitals brings, so the crystal may be unstable against one.", "The hull is built from a list of measured and predicted phases of these elements, in the same method. Most of those were relaxed by a learned potential and then loosely by DFT, which in a few left the potential's cell as it was.", "In our tests the cohesive energies of 22 transition metals missed by 0.4 eV per atom on average, and a compound carries its elements' errors in proportion.", "The states at the Fermi level are averaged over about 0.1 eV.", "A label such as Pd1 counts that element's sites, in the structure's order.", "The formation energy is relative to fcc Ca, fcc Pd (ferromagnetic in r²SCAN, unlike the real metal; the moments lower that metal by about 10 meV per Pd atom) and black As (not its usual form).", "Our list of phases has no other structure of this formula, so none was compared."], "structure": {"cell": {"a": 10.182, "b": 11.717, "c": 6.641}, "sites": [["Ca", "8j", 0.2258, 0.3747, 0], ["Pd", "4a", 0, 0, 0.25], ["Pd", "8j", 0.1055, 0.6444, 0], ["As", "4b", 0.5, 0, 0.25], ["As", "8g", 0, 0.221, 0.25], ["As", "8j", 0.1545, 0.108, 0]], "relaxed_in": "r²SCAN", "before_relaxation": {"source": "a calculated one from the Alexandria database", "space_group": "Ibam", "cell": {"a": 10.347, "b": 11.835, "c": 6.61}, "sites": [["Ca", "8j", 0.2267, 0.3751, 0], ["Pd", "4a", 0, 0, 0.25], ["Pd", "8j", 0.111, 0.6426, 0], ["As", "4b", 0.5, 0, 0.25], ["As", "8g", 0, 0.2242, 0.25], ["As", "8j", 0.1527, 0.1086, 0]]}}, "values": {"formation_energy_eV_per_atom": -0.655, "energy_above_hull_meV_per_atom": 116, "cohesive_energy_eV_per_atom": 3.74, "band_gap_eV": 0.0, "states_at_fermi_level_per_eV_per_atom": 0.4, "unenhanced_sommerfeld_coefficient_mJ_per_K2_per_mol_of_atoms": 0.95, "density_g_per_cm3": 6.49, "volume_Å3_per_atom": 19.81, "magnetic_order": "none", "dimensions_of_bonding": 3, "is_polar": false, "nearest_neighbours_Å": {"Pd–As": 2.48, "Ca–As": 2.99}, "neighbours": {"Ca": "10 As at 2.99 to 3.54 Å and 7 Pd at 3.20 to 3.56 Å", "Pd1": "6 As (2 at 2.59 and 4 at 2.61 Å)", "Pd2": "5 As (1 at 2.48, 2 at 2.53 and 2 at 2.60 Å) and 1 Ca at 3.20 Å [distorted PdAs₅ square pyramid]", "As1": "4 Pd at 2.60 Å and 4 Ca at 3.19 Å", "As2": "3 Pd (2 at 2.53 and 1 at 2.59 Å), 2 As at 2.64 Å and 4 Ca (2 at 3.36 and 2 at 3.44 Å)", "As3": "3 Pd (1 at 2.48 and 2 at 2.61 Å), 2 As at 2.64 Å and 4 Ca (1 at 2.99, 1 at 3.21 and 2 at 3.54 Å)"}, "shortest_distances_of_other_pairs_Å": {"Pd–Pd": 3.32}, "lowest_mixture_of_other_formulas": [{"formula": "Ca3Pd4As4", "space_group": "Pmmm", "share_of_atoms": 0.471, "formation_energy_eV_per_atom": -0.964, "structure_is_by_analogy": true}, {"formula": "PdAs2", "space_group": "Pa-3", "share_of_atoms": 0.386, "formation_energy_eV_per_atom": -0.345, "structure_is_from": "the Materials Project"}, {"formula": "CaAs", "space_group": "P-62m", "share_of_atoms": 0.143, "formation_energy_eV_per_atom": -1.288, "structure_is_from": "the Materials Project"}], "energy_above_that_mixture_meV_per_atom": 116}, "notes_on_the_results": {"notes": ["Through its 10 As, Ca shares faces with 4 Ca and 7 Pd, edges with 5 Ca and 2 Pd, and corners with 6 Ca and 6 Pd. Through its 6 As, Pd1 shares faces with 4 Ca, edges with 4 Ca and 2 Pd, and corners with 4 Ca and 8 Pd (Pd–As–Pd 129 to 133°). Through its 5 As, Pd2 shares faces with 5 Ca, edges with 3 Pd, and corners with 4 Ca and 6 Pd (Pd–As–Pd 129 to 133°).", "No lower state came from starting with parallel or opposed spins."]}, "run_times": {"relaxation_and_ground_state": ["The learned potential PET-MAD, first guess at the structure, which DFT may not use (20 atoms): 17 s on 4 vCPUs (AMD EPYC).", "r²SCAN single point, 2 runs (20 atoms): 45 s (24 k-points, spin-polarised) and 53 s (96 k-points, light settings) on 4 vCPUs (Intel Xeon).", "r²SCAN single point, 9 runs: from 21 s (20 atoms, 96 k-points, spin-polarised, light settings) to 68 s (20 atoms, 256 k-points) on 16 vCPUs (Intel Xeon), summing to 5.7 min.", "r²SCAN relaxation, 2 runs (20 atoms): 12 s (96 k-points, 5 steps) and 56 s (256 k-points, 6 steps) on 16 vCPUs.", "r²SCAN single point with band energies (20 atoms, 144 k-points, bands at 122 k-points): 81 s on 16 vCPUs (Intel Xeon).", "Together these used 2.3 vCPU-hours."]}}